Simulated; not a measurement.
{"film": "organosilicate glass (SiCOH) with CH₂ as a quarter of its bridges", "gas": "HF", "method": "Plane-wave PAW DFT in VASP 6.6.1, at Γ, in fixed periodic cells with one neutral molecule or atom of the gas. The learned potential PET-MAD-S 1.6, with D3, proposed the sites and paths, and chose the optimiser's steps. Any structure here was then relaxed on r²SCAN+rVV10's own forces, with a cutoff of 400 eV and VASP's standard PAW datasets for most non-metals. Those settings also gave the vibrations, and leave multiple bonds such as N₂'s about 1% too long. Energies are single points at those structures, with more accurate datasets and a cutoff of 600 eV, in r²SCAN+rVV10, rev-vdW-DF2, PBE0-D3(BJ) and r²SCAN. The last lacks long-range dispersion, and any of them may prefer another site or path than the first's. Spin is assumed to be absent. Energies have no zero-point or thermal term, unless they say so.", "cells": "The film is modelled by 5 periodic cells, with no surface, which were chosen from 12 for a low energy and a wide gap. Each was built from chosen groups, with no dangling bond, by Wooten, Winer and Weaire's bond switching on our own rough springs, at a chosen 1.75 g/cm³, so its chemistry is assumed, and a deposited film has more defects. The learned potential PET-MAD-S 1.6 then relaxed each, with or without a brief anneal, and kept whichever of 50 or more local disturbances lowered it, and r²SCAN+rVV10 relaxed it to zero stress. This case tried 5 of them, with their atoms relaxed again in VASP.", "check_against_measurements": "This case has no verdict of its own. r²SCAN+rVV10's medians, with zero-point energy, were compared with measurements by marks that were set beforehand. Plain, melt-quenched amorphous SiO₂ passes, against silica glass. For He, Ne, H₂, O₂, Ar and N₂ the barriers to diffusion are off by 0.11 eV (14%) on average, and the permeabilities, at 200 to 1,000 °C, by a factor of 5. With Kr too, the permeabilities' activation energies are off by 0.16 eV (19%). Ar's barriers are too high, and O₂'s and N₂'s too low. SiO₂ of ordinary density that was built by bond switching is too open: its permeabilities are about 30 times too high, and their activation energies just miss their mark of 25%. A looser set of four barriers to diffusion, whose real films may differ from these cells, is off by 44%, and misses its mark of 35%. He's in amorphous ZrSiO₄ is within 1%, and water's is too low by under 10% in SiO₂ and by about a quarter in porous SiCOH, but H₂'s in hydrogenated carbon is six times too high. Against membranes that probably have pores or defects, with no mark, the activation energies of He and H₂ in SiC:H are six to eight times too high, and in the most methylated SiCOH, He's is about 20% too high and CO₂'s a third of the measured one. So a deposited film may pass a gas far more easily than these cells do.", "known_errors": "These are of the barrier to permeation in r²SCAN+rVV10, with percentages of the values' mean size. A case's cells scatter by 0.42 eV (37%) on average, as a standard deviation, so a median of five is itself rough. In cells of 22 films, nearly all of light elements, eight k-points or single points in a second code (our DFT code) each moved it by under 0.01 eV (under 1%) on average. Relaxing at the final settings moved it by 0.02 eV (1%), mostly through one cell that fell by a fifth. In the learned potential, eight copies of the cell with one molecule lowered it by 0.04 eV (3%) on average, and by up to 0.12 eV, in the 20 that converged. A harder search from another seed gave the same value, to 0.03 eV, in 24 of 28 cells, a lower one in two, a higher one in one, and no path in one. ", "film_alone": {"atoms_in_a_cell": {"Si": 32, "C": 16, "O": 48, "H": 32}, "density_g_per_cm3": 1.84, "median_gap_at_Γ_eV": {"r²SCAN+rVV10": 5.43, "rev-vdW-DF2": 4.61, "PBE0-D3(BJ)": 7.08, "r²SCAN": 5.59}}, "definitions": "A cell's path is the lowest that was found on which the gas can go on without end, in any one direction, through the periodic film. A window is a narrow place between two voids, and a top is a maximum of the energy along a path. The barrier to permeation is the highest top's energy minus the free gas's, and is negative where the whole path lies below that. The barrier to diffusion is that top's energy minus the cell's lowest site's, for a gas that has come to equilibrium among the sites. The gas has to stay whole, with no new covalent bond, though it may bind to a metal's ion, and H₂O, NH₃, HF and H₂ to any cation. Nothing here includes pinholes, cracks, grain boundaries, pores wider than a cell or transport after a reaction, any of which can carry far more in a real film. The potential searched the windows, dropping any hop in which the gas reacts, and it alone shows that a path joins up. DFT converged those of its tops that could be the highest, and their rivals, and then relaxed to both sides of the highest. A ring is a loop of the film's bonds at that top. The gas is followed in straight lines from the top to the minima on both sides, and may cross the smallest ring well before or after the top, which counts only if that ring is still whole. A larger ring is also named if one was found around the gas at the top. A top's lowest vibration is taken for the one along the path, and is left out. The gas's vibrations are harmonic, with the film held. One whose force constant is negative or under 0.05 eV/Å² is listed as soft, and is raised to that wherever it's used. The film's strain energy is that of its atoms as they stand, with the gas taken away, minus the relaxed film's. Two of the film's atoms count as bonded up to 0.33 Å beyond their covalent radii's sum, but not a metal to a metal, Si or Ge, nor two cations that only share an edge. A bond is listed as broken or made only if their distance also changes by more than 0.5 Å.", "cells_with_a_value": 5, "median_barrier_to_permeation_eV": {"r²SCAN+rVV10": -0.16, "rev-vdW-DF2": -0.04, "PBE0-D3(BJ)": -0.06, "r²SCAN": -0.02}, "methods_with_dispersion_agree_on_that": {"on_the_sign": true, "spread_eV": 0.12, "as_a_percent_of_r²SCAN+rVV10's": 75}, "median_barrier_to_diffusion_eV": {"r²SCAN+rVV10": 0.44, "rev-vdW-DF2": 0.5, "PBE0-D3(BJ)": 0.46, "r²SCAN": 0.45}, "r²SCAN+rVV10's_medians_with_the_gas's_zero-point_energy_eV": {"permeation": -0.11, "diffusion": 0.41}, "rough_permeability": {"about": "By transition-state theory at each cell's highest top alone: (kT/h) × (q_top/q_gas) × exp(−E/kT) × L²/(3V) ÷ RT. E is the barrier to permeation with no zero-point energy, L the path's repeat and V the cell's volume. q_top is the partition function of the gas's vibrations there, less the lowest, and q_gas the free ideal gas's in a unit volume, both from the bottoms of their wells. Every method takes r²SCAN+rVV10's vibrations. For a dilute gas, the flux through a film is this times the difference in pressure, divided by the thickness. It leaves out other paths and tops, tunnelling, the film's own motion and any change in the film on heating. It's therefore uncertain by a power of ten at best, and by many where the barrier is high, the film is cold or the cells differ. At 25 °C the median cell's lowest site would be half full at about 1e2 Pa, above which the gas isn't dilute and this may not hold.", "median_log10_of_mol_per_m_s_Pa": {"25 °C": {"r²SCAN+rVV10": -12.4, "rev-vdW-DF2": -14.4, "PBE0-D3(BJ)": -14.4, "r²SCAN": -14.7}, "200 °C": {"r²SCAN+rVV10": -13.4, "rev-vdW-DF2": -14.7, "PBE0-D3(BJ)": -14.7, "r²SCAN": -14.9}, "400 °C": {"r²SCAN+rVV10": -13.9, "rev-vdW-DF2": -14.8, "PBE0-D3(BJ)": -14.8, "r²SCAN": -14.9}}, "r²SCAN+rVV10's_in_each_cell": {"25 °C": [-15.6, -11.7, -9.6, -12.4, -19.5], "200 °C": [-15.5, -12.4, -11.1, -13.4, -18.0], "400 °C": [-15.4, -12.6, -11.8, -13.9, -17.2]}}, "by_cell": {"cell 1": {"search": "The potential tried 72 windows and relaxed 26 hops among 59 sites, in 19,652 force calls. The path repeats after 12.2 Å. DFT was run at 1 of its 8 tops, and at 0 of rival paths.", "highest_top": {"energy_above_the_free_gas_eV": {"r²SCAN+rVV10": -0.04, "rev-vdW-DF2": 0.1, "PBE0-D3(BJ)": 0.1, "r²SCAN": 0.11}, "r²SCAN+rVV10": {"it_is": "a converged saddle", "zero-point_energy_above_the_free_gas's_eV": 0.09, "gas's_wavenumbers_per_cm": [210, 310, 680, 910, 3380], "gas's_bonds_Å": [0.959], "nearest_contacts_Å": "H···O 1.57, F···H 2.21, H···O 2.36, H···Si 2.47, H···O 2.52, F···H 2.52", "gas's_Bader_charge": -0.06, "from_its_centre_to_the_untouched_film's_nearest_atom_Å": 2.17, "film's_largest_move_Å": "O 0.44", "film's_strain_energy_eV": 0.22, "film's_bonds_changed": "none", "gas's_atoms_from_its_centre_Å": "F 0.02 -0.02 0.04; H -0.41 0.34 -0.74", "film's_atoms_within_4_Å_of_that_centre": "H -0.21 -1.28 1.85; O -0.71 0.73 -2.23; H -0.08 0.31 2.54; O -2.25 1.16 0.48; O 1.70 -0.34 -1.95; C -0.75 -0.55 2.45; Si -2.31 -0.07 1.59; O 2.42 -1.34 0.51; Si 0.88 0.79 -2.80; Si 2.86 -0.95 -1.01; H -2.29 -2.35 0.77; H 0.96 2.86 -1.59; O -2.73 -0.99 -1.89; Si -2.18 0.24 -2.78; C -3.09 -1.60 0.83; C 1.57 2.46 -2.42; Si -2.89 2.65 0.43; H 2.57 2.30 -1.99; H -0.08 3.25 2.32"}}, "barrier_to_diffusion_eV": {"r²SCAN+rVV10": 0.55, "rev-vdW-DF2": 0.57, "PBE0-D3(BJ)": 0.56, "r²SCAN": 0.55}, "the_step_across_that_top_in_r²SCAN+rVV10": {"gas's_move_Å": 4.1, "film's_largest_move_Å": 0.1, "smallest_ring_found_that_the_gas_passes_through": "Si₈C₂O₆", "top_above_the_minima_on_its_two_sides,_at_the_relaxations'_settings_eV": [0.47, 0.47]}}, "cell 2": {"search": "The potential tried 72 windows and relaxed 80 hops among 62 sites, in 36,639 force calls. The path repeats after 16.3 Å. DFT was run at 5 of its 11 tops, and at 7 of rival paths.", "highest_top": {"energy_above_the_free_gas_eV": {"r²SCAN+rVV10": -0.16, "rev-vdW-DF2": -0.04, "PBE0-D3(BJ)": -0.06, "r²SCAN": -0.02}, "r²SCAN+rVV10": {"it_is": "a converged saddle", "zero-point_energy_above_the_free_gas's_eV": 0.04, "gas's_wavenumbers_per_cm": [70, 110, 180, 500, 3910], "gas's_bonds_Å": [0.938], "nearest_contacts_Å": "F···H 2.17, H···O 2.32, H···O 2.46, F···H 2.48, F···H 2.48, H···Si 2.66", "gas's_Bader_charge": -0.02, "from_its_centre_to_the_untouched_film's_nearest_atom_Å": 1.52, "film's_largest_move_Å": "H 1.22", "film's_strain_energy_eV": 0.19, "film's_bonds_changed": "none", "gas's_atoms_from_its_centre_Å": "F 0.03 -0.02 -0.03; H -0.63 0.39 0.49", "film's_atoms_within_4_Å_of_that_centre": "H 1.47 -0.41 1.55; H -1.83 -0.85 -1.45; H 0.02 -2.47 -0.44; O -1.77 2.02 -0.70; H 2.64 0.79 -0.88; C 1.95 0.26 2.27; H 0.37 2.83 1.32; Si -3.03 1.01 -0.47; O -2.14 -1.73 1.74; O -2.99 0.65 1.12; C -2.87 -0.52 -1.46; Si -0.99 2.55 -2.03; Si 2.62 1.76 1.37; O 0.47 3.06 -1.60; O -0.91 1.36 -3.13; C -0.21 -3.43 -0.93; C 1.39 3.17 1.09; C 3.40 1.30 -0.26; H -0.34 -3.20 -2.00; H 2.86 -0.24 2.61; Si 0.90 0.33 3.79; O -0.19 -0.89 3.87; Si -3.48 -0.78 1.77"}}, "barrier_to_diffusion_eV": {"r²SCAN+rVV10": 0.44, "rev-vdW-DF2": 0.5, "PBE0-D3(BJ)": 0.46, "r²SCAN": 0.45}, "the_step_across_that_top_in_r²SCAN+rVV10": {"gas's_move_Å": 1.5, "film's_largest_move_Å": 0.8, "smallest_ring_found_that_the_gas_passes_through": "Si₁₁C₅O₆", "top_above_the_minima_on_its_two_sides,_at_the_relaxations'_settings_eV": [0.16, 0.29]}}, "cell 3": {"search": "The potential tried 74 windows and relaxed 71 hops among 71 sites, in 36,512 force calls. The path repeats after 12.0 Å. DFT was run at 6 of its 10 tops, and at 10 of rival paths.", "highest_top": {"energy_above_the_free_gas_eV": {"r²SCAN+rVV10": -0.3, "rev-vdW-DF2": -0.21, "PBE0-D3(BJ)": -0.22, "r²SCAN": -0.18}, "r²SCAN+rVV10": {"it_is": "a converged saddle", "zero-point_energy_above_the_free_gas's_eV": 0.04, "gas's_wavenumbers_per_cm": [80, 120, 150, 500, 3910], "gas's_bonds_Å": [0.938], "nearest_contacts_Å": "H···H 1.99, H···O 2.22, F···H 2.50, H···O 2.60, H···Si 2.68, H···H 2.69", "gas's_Bader_charge": -0.03, "from_its_centre_to_the_untouched_film's_nearest_atom_Å": 2.26, "film's_largest_move_Å": "H 0.22", "film's_strain_energy_eV": 0.04, "film's_bonds_changed": "none", "gas's_atoms_from_its_centre_Å": "F -0.04 0.01 -0.03; H 0.68 -0.15 0.55", "film's_atoms_within_4_Å_of_that_centre": "H 1.64 1.58 0.60; H -1.86 0.41 1.63; O 1.26 -0.61 2.64; H -2.88 -0.54 0.60; O 2.56 0.00 -1.71; O -0.71 -2.24 2.02; O 1.65 -2.53 0.95; C -2.74 -0.25 1.65; C 2.74 1.61 0.55; Si 0.87 -2.17 2.30; H 3.13 0.78 1.15; H 1.01 -2.68 -1.88; Si 3.15 1.41 -1.22; Si -2.19 -1.78 2.52; H -1.38 -2.84 -2.27; C 2.10 -2.84 -1.82; H -2.85 -2.41 -1.41"}}, "barrier_to_diffusion_eV": {"r²SCAN+rVV10": 0.35, "rev-vdW-DF2": 0.38, "PBE0-D3(BJ)": 0.34, "r²SCAN": 0.34}, "the_step_across_that_top_in_r²SCAN+rVV10": {"gas's_move_Å": 3.2, "film's_largest_move_Å": 0.5, "smallest_ring_found_that_the_gas_passes_through": "Si₁₂C₆O₆", "top_above_the_minima_on_its_two_sides,_at_the_relaxations'_settings_eV": [0.25, 0.18]}}, "cell 4": {"search": "The potential tried 74 windows and relaxed 72 hops among 78 sites, in 33,798 force calls. The path repeats after 11.8 Å. DFT was run at 3 of its 12 tops, and at 3 of rival paths.", "highest_top": {"energy_above_the_free_gas_eV": {"r²SCAN+rVV10": -0.22, "rev-vdW-DF2": -0.1, "PBE0-D3(BJ)": -0.1, "r²SCAN": -0.08}, "r²SCAN+rVV10": {"it_is": "a converged saddle", "zero-point_energy_above_the_free_gas's_eV": 0.08, "gas's_wavenumbers_per_cm": [180, 250, 660, 810, 3480], "gas's_bonds_Å": [0.954], "nearest_contacts_Å": "H···O 1.59, H···O 2.48, H···Si 2.59, H···Si 2.63, F···O 2.65, F···O 2.66", "gas's_Bader_charge": -0.05, "from_its_centre_to_the_untouched_film's_nearest_atom_Å": 2.42, "film's_largest_move_Å": "O 0.27", "film's_strain_energy_eV": 0.16, "film's_bonds_changed": "none", "gas's_atoms_from_its_centre_Å": "F -0.03 -0.04 0.00; H 0.49 0.76 -0.08", "film's_atoms_within_4_Å_of_that_centre": "O 1.36 2.08 -0.29; O -1.94 -0.11 -1.85; O -0.84 -2.41 -0.87; O 1.15 -1.45 2.08; Si -1.14 -1.49 -2.15; O 1.62 1.18 2.08; O -0.35 1.97 -2.31; O 0.22 -1.20 -3.00; Si -1.90 1.46 -2.29; Si 2.37 2.16 1.02; Si 0.71 2.94 -1.53; Si 2.00 -0.25 2.73; H -3.28 -1.04 1.30; Si -0.01 -3.72 -0.43; O -2.75 2.34 -1.22; O 0.07 -3.71 1.19; Si 0.89 -3.01 2.39; H -2.10 2.49 2.31"}}, "barrier_to_diffusion_eV": {"r²SCAN+rVV10": 0.36, "rev-vdW-DF2": 0.47, "PBE0-D3(BJ)": 0.44, "r²SCAN": 0.39}, "the_step_across_that_top_in_r²SCAN+rVV10": {"gas's_move_Å": 3.6, "film's_largest_move_Å": 0.2, "smallest_ring_found_that_the_gas_passes_through": "Si₇O₇", "top_above_the_minima_on_its_two_sides,_at_the_relaxations'_settings_eV": [0.15, 0.19]}}, "cell 5": {"search": "The potential tried 73 windows and relaxed 65 hops among 72 sites, in 40,315 force calls. The path repeats after 12.0 Å. DFT was run at 1 of its 9 tops, and at 2 of rival paths.", "highest_top": {"energy_above_the_free_gas_eV": {"r²SCAN+rVV10": 0.19, "rev-vdW-DF2": 0.34, "PBE0-D3(BJ)": 0.29, "r²SCAN": 0.33}, "r²SCAN+rVV10": {"it_is": "a converged saddle", "zero-point_energy_above_the_free_gas's_eV": 0.09, "gas's_wavenumbers_per_cm": [200, 370, 740, 940, 3270], "gas's_bonds_Å": [0.964], "nearest_contacts_Å": "H···O 1.45, F···H 2.13, F···O 2.43, H···Si 2.47, H···O 2.51, H···Si 2.61", "gas's_Bader_charge": -0.07, "from_its_centre_to_the_untouched_film's_nearest_atom_Å": 2.0, "film's_largest_move_Å": "H 0.65", "film's_strain_energy_eV": 0.38, "film's_bonds_changed": "none", "gas's_atoms_from_its_centre_Å": "F 0.01 -0.02 -0.04; H -0.25 0.39 0.79", "film's_atoms_within_4_Å_of_that_centre": "H -1.80 0.70 -0.91; O -0.47 0.96 2.10; O 0.86 -0.47 -2.27; O 1.62 -0.62 2.13; O 2.27 -1.57 -0.27; C -2.09 0.34 -1.90; Si -0.54 0.06 -2.87; Si 1.90 -1.60 -1.84; Si 2.80 -0.86 1.05; Si 0.72 0.33 3.07; H -2.59 -0.62 -1.73; O -2.85 1.33 1.02; H 1.52 3.01 -0.47; Si -1.89 1.79 2.25; O 3.52 0.54 0.67; O -0.12 1.49 -3.49; O 1.22 -3.04 -2.09"}}, "barrier_to_diffusion_eV": {"r²SCAN+rVV10": 0.77, "rev-vdW-DF2": 0.86, "PBE0-D3(BJ)": 0.81, "r²SCAN": 0.78}, "the_step_across_that_top_in_r²SCAN+rVV10": {"gas's_move_Å": 3.8, "film's_largest_move_Å": 0.5, "smallest_ring_found_that_the_gas_passes_through": "Si₇CO₆", "top_above_the_minima_on_its_two_sides,_at_the_relaxations'_settings_eV": [0.61, 0.62]}}}, "run_times": ["r²SCAN+rVV10 relaxation and vibrations of the free gas, in VASP (2 atoms): 341 s on 16 vCPUs (Intel Xeon).", "single points in r²SCAN+rVV10, then rev-vdW-DF2, then r²SCAN, then PBE0-D3(BJ), in VASP, 16 runs (2 to 130 atoms): 238 to 2,360 s each on 16 vCPUs (AMD EPYC, Intel Xeon).", "r²SCAN+rVV10 relaxation of the film alone, in VASP, 8 runs (128 atoms): 177 to 612 s each on 16 vCPUs (AMD EPYC, Intel Xeon).", "the search for sites and paths with the learned potential PET-MAD-S 1.6, 5 runs (130 atoms): 2,927 to 9,895 s each on 16 vCPUs (AMD EPYC, Intel Xeon).", "r²SCAN+rVV10 relaxation of the gas at a site, in VASP, 20 runs (130 atoms): 225 to 873 s each on 16 vCPUs (AMD EPYC, Intel Xeon).", "r²SCAN+rVV10 search for the saddle at a top, in VASP, 39 runs (130 atoms): 314 to 3,881 s each on 16 vCPUs (AMD EPYC, Intel Xeon).", "r²SCAN+rVV10 relaxations from both sides of the highest top, in VASP, 7 runs (130 atoms): 920 to 1,727 s each on 16 vCPUs (AMD EPYC).", "single points in r²SCAN+rVV10, in VASP, 10 runs (128 atoms): 243 to 305 s each on 16 vCPUs (AMD EPYC, Intel Xeon).", "r²SCAN+rVV10 vibrations of the gas in the held film, in VASP, 10 runs (130 atoms): 435 to 1,000 s each on 16 vCPUs (AMD EPYC, Intel Xeon)."]}